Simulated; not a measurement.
{"title": "Si (adatom) + Sb (top layer) → Si (top layer) + Sb (adatom), on Si(001)-2×1, with its top layer of Sb, with its path", "sort": "an adatom's exchange into the top layer", "process": "epitaxy on Si from the vapour, or its doping, pretreatment or contamination", "equation": "Si (adatom) + Sb (top layer) → Si (top layer) + Sb (adatom)", "surface": "Si(001)-2×1, with its top layer of Sb: rows of dimers, eight to a cell. It is clean. Before the step it holds one adatom, in the lowest place that was found outside the top layer. The displaced atom ends wherever the lowest path that was found leaves it, which needn't be its own lowest place.", "series": [{"series": "an adatom's exchange into the top layer, as the top layers change (dopant: Si; crystal: Si; face: (001)-2×1; cover: none)", "what_changes": "the top layers", "here": "with its top layer of Sb"}, {"series": "an adatom's exchange into the top layer, as the dopant changes (crystal: Si; face: (001)-2×1; cover: none; top layers: with its top layer of Sb)", "what_changes": "the dopant", "here": "Si"}], "method": {"slab": "The slab has 7 atomic layers, and was built at the bulk's r²SCAN+rVV10 lattice constants. Its lowest two layers are held, as is the underside's ending of H. The top's reconstruction and cover were chosen, and weren't tested against others. For this record DFT relaxed all but the 64 held atoms of the slab's 145 (Si₉₇Sb₁₆H₃₂), in a periodic cell of 15.37 by 15.37 Å at 90° (2.36 nm²) that is 25 Å high.", "dft": "Plane-wave PAW DFT in our DFT code, with a cutoff of 510 eV (around which the plane waves fade out), the single k-point (0.25, 0.25), Gaussian smearing of 0.02 eV and a dipole correction. Structures were converged on r²SCAN+rVV10's own forces, to 0.03 eV/Å unless a doubt says otherwise, by our optimiser, in which a learned potential only chooses the next point. Each energy is then a single point with a search for lower electronic states, magnetic ones included. The values in HSE06-D3(BJ), rev-vdW-DF2 and RPBE are such single points on r²SCAN+rVV10's structures, and not those methods' own minima or saddles. RPBE has no dispersion term, so can put a state that dispersion binds, as it does a large adsorbed molecule, far too high.", "search": "Paths were searched with the potential PET-MAD (PET-MAD-S 1.6, learned from r²SCAN without spin), with D3(BJ) added. It relaxed 32 chains of images to 8 given ends, and found 32 paths, repeats included. DFT's path ran on past the finished exchange, to an end that was little or no lower, and that tail is left out. 4 of the lowest paths were then tried in DFT. The record gives one that runs downhill from the gas if there is one, and otherwise the lowest, preferring those without side reactions. Each saddle has a negative curvature in DFT, and was followed down on both sides. A lower path, or another reaction altogether, may exist.", "zero_point_terms": "They are harmonic, from the vibrations of 5 atoms at and around the reacting bonds, with all the others held. Each is for r²SCAN+rVV10's own states, and needn't suit a method whose value is between others. ", "warnings": "The optimiser's points go through the program's interface for dynamics, which can warn of a trajectory's energy whenever the search jumps to an unrelated structure. A real change of electronic state at a given structure shows against its single point, and is then listed as a doubt."}, "known_errors": ["This sort of step hasn't been checked against measurements. Where 17 of our saddles' energies from the gas were set against experiments, mostly for small molecules on silicon and metals, r²SCAN+rVV10 was off by 0.38 eV on average (70% of their mean size), and too low in 16. On the same structures the error was 0.30 eV (55%) in rev-vdW-DF2, 0.28 eV (51%) in RPBE.", "In 94 random steps of this kind, a second search with two to four times the tries found a path more than 0.1 eV lower, or one with no barrier, in 6, where barriers averaged 1.0 eV. Six slower ones hadn't ended, and neither search can find a mechanism that wasn't among its routes.", "On our structures, mostly of non-metals, VASP's single points repeated 133 of r²SCAN+rVV10's barriers to 0.008 eV on average (1% of their mean size), and 159 reaction energies to 0.012 eV (1%). A finer k-mesh moved such values by under 0.01 eV on average (under 1%), and by 0.17 eV at most.", "Energies are electronic ones, extrapolated to no smearing, with no zero-point, thermal or entropy terms and no spin–orbit coupling. They hold for this slab and coverage, and the slab's size wasn't varied for this case."], "reacting_bonds": {"site_and_mechanism": "the Si adatom takes a top Sb atom's place, and pushes it out onto the surface"}, "outcome": "One saddle was found on the path.", "values": [{"quantity": "barrier", "definition": "The energy of the saddle less that of the surface before the step.", "eV": {"r²SCAN+rVV10": 0.69, "HSE06-D3(BJ)": 0.91, "rev-vdW-DF2": 0.61, "RPBE": 0.55}, "agreement": "The slab's 3 methods with dispersion span 0.30 eV, or 43% of r²SCAN+rVV10's value.", "zero_point_term_to_add_eV": {"r²SCAN+rVV10": -0.01}}, {"quantity": "reverse barrier", "definition": "The energy of the saddle less that of the path's end.", "eV": {"r²SCAN+rVV10": 1.03, "HSE06-D3(BJ)": 1.1, "rev-vdW-DF2": 0.87, "RPBE": 0.95}, "agreement": "The slab's 3 methods with dispersion span 0.23 eV, or 22% of r²SCAN+rVV10's value.", "zero_point_term_to_add_eV": {"r²SCAN+rVV10": -0.03}}, {"quantity": "reaction energy", "definition": "The energy of the path's end less that of the surface before the step. It's negative where the step releases energy. The product is the minimum in which this path ends, and may not be the lowest.", "eV": {"r²SCAN+rVV10": -0.34, "HSE06-D3(BJ)": -0.19, "rev-vdW-DF2": -0.27, "RPBE": -0.4}, "agreement": "The slab's 3 methods with dispersion agree on the sign, and span 0.15 eV, or 44% of r²SCAN+rVV10's value. RPBE, without dispersion, has the same sign as r²SCAN+rVV10.", "zero_point_term_to_add_eV": {"r²SCAN+rVV10": 0.02}}, {"quantity": "reaction energy to the lowest product found", "definition": "The same equation's energy, to the lowest product of a separate search over sites and conformers, which a learned potential proposed and DFT relaxed. No path to that product was calculated. This case's series take this value. In it Sb8 is bonded to Si145 and Sb5; Si145 is bonded to Si24, Si20, Sb8 and Sb7. Its total moment in r²SCAN+rVV10 is 2.0 μB, unlike that of the path's end.", "eV": {"r²SCAN+rVV10": -0.54, "HSE06-D3(BJ)": -0.32, "rev-vdW-DF2": -0.31, "RPBE": -0.51}, "agreement": "The slab's 3 methods with dispersion agree on the sign, and span 0.23 eV, or 43% of r²SCAN+rVV10's value. RPBE, without dispersion, has the same sign as r²SCAN+rVV10."}], "rate_constants": {"about": "log₁₀ of rates in s⁻¹ over one saddle at one site, by harmonic transition-state theory. Each takes its method's energies, and r²SCAN+rVV10's quantum vibrations of the atoms that the zero-point terms cover, with those under 50 cm⁻¹ raised to that. The spread is that of the methods with dispersion. It isn't the whole error, since tunnelling, other paths, anharmonic motion and the other atoms' entropy are left out. None is given where a barrier is too low for the theory, or from a molecule that the method binds by under 3kT. They haven't been checked against measurements, and aren't rates of growth or etching.", "tables": [{"of": "From the surface before the step over the saddle. ", "rates": [{"celsius": 400, "log10_per_second": {"r²SCAN+rVV10": 7.4, "HSE06-D3(BJ)": 5.7, "rev-vdW-DF2": 8.0, "RPBE": 8.4}, "spread_in_decades": 2.3}, {"celsius": 600, "log10_per_second": {"r²SCAN+rVV10": 8.6, "HSE06-D3(BJ)": 7.3, "rev-vdW-DF2": 9.0, "RPBE": 9.4}, "spread_in_decades": 1.7}, {"celsius": 800, "log10_per_second": {"r²SCAN+rVV10": 9.3, "HSE06-D3(BJ)": 8.3, "rev-vdW-DF2": 9.7, "RPBE": 10.0}, "spread_in_decades": 1.4}, {"celsius": 1000, "log10_per_second": {"r²SCAN+rVV10": 9.8, "HSE06-D3(BJ)": 8.9, "rev-vdW-DF2": 10.1, "RPBE": 10.4}, "spread_in_decades": 1.2}]}, {"of": "Backwards from the path's end over the saddle. ", "rates": [{"celsius": 400, "log10_per_second": {"r²SCAN+rVV10": 5.2, "HSE06-D3(BJ)": 4.7, "rev-vdW-DF2": 6.4, "RPBE": 5.9}, "spread_in_decades": 1.7}, {"celsius": 600, "log10_per_second": {"r²SCAN+rVV10": 7.0, "HSE06-D3(BJ)": 6.6, "rev-vdW-DF2": 7.9, "RPBE": 7.5}, "spread_in_decades": 1.3}, {"celsius": 800, "log10_per_second": {"r²SCAN+rVV10": 8.1, "HSE06-D3(BJ)": 7.8, "rev-vdW-DF2": 8.8, "RPBE": 8.5}, "spread_in_decades": 1.0}, {"celsius": 1000, "log10_per_second": {"r²SCAN+rVV10": 8.8, "HSE06-D3(BJ)": 8.6, "rev-vdW-DF2": 9.5, "RPBE": 9.2}, "spread_in_decades": 0.9}]}]}, "states": {"about": "All of these are r²SCAN+rVV10's, unless a key names another method. An atom's number is its place in the cell, and a bonded neighbour is any atom within about 1.3 times the sum of the covalent radii, which at a saddle can be a mere contact. Energies count from the surface before the step, with any arriving gas far away. An imaginary wavenumber is from DFT's curvature along a direction that the optimiser's model gave, so its size is a lower limit. Bader's charges are left out where their basins were doubtful, and on a slab with covalent bonds between like atoms, where their signs can mislead. Löwdin's are on another scale, and are too positive by the electrons that their orbitals miss, as their mean shows. A slab's gap and edges are those of the whole thin slab at its k-points, surface states and underside included, so they aren't the material's own. Those points omit Γ, so they can overstate even the slab's gap, and serve only to compare states. The dipole is the whole cell's, and is positive where its positive end is on top.", "in_order": [{"state": "the surface before the step", "is": "a minimum", "energy_eV": 0.0, "bonded_neighbours_Å": {"Si145": "Sb8 2.59, Sb7 2.59", "Sb8": "Si24 2.56, Si20 2.59, Si145 2.59"}, "loewdin_charges_e": {"Si145": -0.01, "Sb8": 0.1, "mean of all atoms": 0.04}, "gap_eV": {"r²SCAN+rVV10": 1.16, "HSE06-D3(BJ)": 1.57}, "band_edges_from_the_vacuum_eV": {"r²SCAN+rVV10": {"highest_filled": -5.28, "lowest_empty": -4.13}, "HSE06-D3(BJ)": {"highest_filled": -5.46, "lowest_empty": -3.89}}, "dipole_e_Å": -0.14}, {"state": "the path's start", "is": "a minimum", "energy_eV": 0.0}, {"state": "the saddle", "is": "a saddle", "energy_eV": 0.69, "imaginary_wavenumber_per_cm": 77, "bonded_neighbours_Å": {"Si145": "Si20 2.45, Sb8 2.55, Sb7 2.68, Sb4 2.94", "Sb8": "Si24 2.53, Si145 2.55, Sb12 3.23"}, "loewdin_charges_e": {"Si145": -0.13, "Sb8": 0.16, "mean of all atoms": 0.04}, "gap_eV": {"r²SCAN+rVV10": 0.64, "HSE06-D3(BJ)": 0.93}, "dipole_e_Å": -0.18, "other_bonds_since_the_reactants": "Sb8–Sb12 and Si20–Si145 formed, and Sb8–Si20 parted"}, {"state": "the path's end", "is": "a minimum", "energy_eV": -0.34, "bonded_neighbours_Å": {"Si145": "Si24 2.31, Si20 2.36, Sb8 2.59, Sb7 2.71", "Sb8": "Si145 2.59, Sb12 2.89"}, "loewdin_charges_e": {"Si145": 0.0, "Sb8": -0.06, "mean of all atoms": 0.04}, "gap_eV": {"r²SCAN+rVV10": 0.71, "HSE06-D3(BJ)": 1.06}, "dipole_e_Å": -0.21, "other_bonds_since_the_reactants": "Sb8–Sb12, Si20–Si145 and Si24–Si145 formed, and Sb8–Si20 and Sb8–Si24 parted"}]}, "structures": {"about": "Positions in Å of the reacting groups and the atoms that hold them, with the vacuum along +z. The slab is periodic in its plane, so two bonded atoms may be printed a cell apart. The minima and saddles are r²SCAN+rVV10's.", "the path's start": "Sb4 11.07 -0.01 15.47; Sb7 7.41 3.88 15.42; Sb8 11.84 3.89 15.42; Sb12 11.08 7.69 15.43; Si20 11.50 1.91 13.78; Si24 11.47 5.79 13.74; Si145 9.63 2.83 16.26", "the saddle": "Sb4 10.96 0.03 15.55; Sb7 7.86 3.74 15.45; Sb8 12.14 4.69 15.85; Sb12 11.08 7.72 15.43; Si20 11.33 2.00 13.85; Si24 11.55 5.83 13.68; Si145 10.35 2.88 15.91", "the path's end": "Sb4 11.08 0.04 15.47; Sb7 8.30 3.86 15.43; Sb8 12.29 5.38 16.75; Sb12 11.03 7.51 15.27; Si20 11.46 2.00 13.82; Si24 11.37 5.68 13.52; Si145 10.97 3.97 15.02"}, "run_times": ["relaxations with the learned potential PET-MAD and D3(BJ), 5 runs (145 atoms): 71 to 249 s each on 8 vCPUs (AMD EPYC, Intel Xeon).", "r²SCAN+rVV10 relaxation in our DFT code, with the learned potential PET-MAD choosing the steps, 12 runs (145 atoms): 69 to 1,006 s each on 16 vCPUs (AMD EPYC, Intel Xeon).", "r²SCAN+rVV10 single point in our DFT code, with a search for lower electronic states, 15 runs (145 atoms): 88 to 668 s each on 16 vCPUs (AMD EPYC, Intel Xeon).", "search for the step's paths with the learned potential PET-MAD and D3(BJ) (145 atoms): 2,587 s on 16 vCPUs (AMD EPYC).", "r²SCAN+rVV10 search for saddles and their ends in our DFT code, with the learned potential PET-MAD choosing the steps (145 atoms): 1,521 s on 16 vCPUs (AMD EPYC).", "rev-vdW-DF2 single point in our DFT code, with a search for lower electronic states, 2 runs (145 atoms): 78 to 319 s each on 16 vCPUs (AMD EPYC).", "RPBE single point in our DFT code, with a search for lower electronic states, 2 runs (145 atoms): 95 to 414 s each on 16 vCPUs (AMD EPYC).", "HSE06-D3(BJ) single point in our DFT code, with a search for lower electronic states, 2 runs (145 atoms): 588 to 1,348 s each on 16 vCPUs (AMD EPYC).", "rev-vdW-DF2 single points on 2 structures in our DFT code, with a search for lower electronic states (145 atoms): 240 s on 16 vCPUs (Intel Xeon).", "RPBE single points on 2 structures in our DFT code, with a search for lower electronic states (145 atoms): 818 s on 16 vCPUs (Intel Xeon).", "HSE06-D3(BJ) single points on 2 structures in our DFT code, with a search for lower electronic states (145 atoms): 3,059 s on 16 vCPUs (Intel Xeon).", "r²SCAN+rVV10 force constants by finite differences in our DFT code, 3 runs (145 atoms): 354 to 736 s each on 16 vCPUs (AMD EPYC, Intel Xeon)."]}